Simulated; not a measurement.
{"formula": "La7Pd3", "space_group": "P6_3mc", "property": "electric field gradients and quadrupole couplings", "method": {"name": "r²SCAN", "program": "our DFT code", "known_error": "In our tests on 74 crystals, 83 quadrupole couplings of various elements lay typically 10% from the measured ones, and within 25% four times in five, though small ones can be far off."}, "notes": ["The gradients are for atoms at rest. Vzz is the tensor's principal value of largest size. A coupling is the size of eQVzz/h, for the isotope's tabulated quadrupole moment Q (Stone, IAEA, INDC(NDS)-0833, 2021). A site's number counts its element's sites in the structure's order.", "The gradient at Pd is what is left of large parts that cancel. In our repeats of gradients over 0.3 × 10²¹ V/m² that passed our other checks, our DFT code's and VASP's sizes differed by over a quarter at 3 of 36 sites of Pd and 12 of 55 of Pt."], "caution": "Some of these results are doubtful; see the notes after them.", "structure": {"cell": {"a": 10.355, "c": 6.633}, "sites": [["La", "2b", "1/3", "2/3", 0], ["La", "6c", 0.1253, 0.8747, 0.215], ["La", "6c", 0.4634, 0.5366, 0.5159], ["Pd", "6c", 0.1883, 0.8117, 0.7599]], "relaxed_in": "r²SCAN", "starting_structure": "a calculated one from the Materials Project"}, "values": {"sites": {"La1": {"Vzz_1e21_V_per_m2": -7.6, "asymmetry": 0.0, "Vzz_axis": "along c", "isotope": "139La", "quadrupole_coupling_size_MHz": 37.9, "highest_NQR_line_MHz": 8.11}, "La2": {"Vzz_1e21_V_per_m2": 7.88, "asymmetry": 0.09, "Vzz_axis": "at 81° to its shortest bond (to Pd)", "isotope": "139La", "quadrupole_coupling_size_MHz": 39.2, "highest_NQR_line_MHz": 8.4}, "La3": {"Vzz_1e21_V_per_m2": -7.43, "asymmetry": 0.91, "Vzz_axis": "at right angles to c", "isotope": "139La", "quadrupole_coupling_size_MHz": 37.0, "highest_NQR_line_MHz": 7.23}, "Pd": {"Vzz_1e21_V_per_m2": 11.1, "asymmetry": 0.78, "isotope": "105Pd", "quadrupole_coupling_size_MHz": 177, "highest_NQR_line_MHz": 48.6}}}, "ground_state": {"method": "r²SCAN", "program": "our DFT code", "energy_above_hull_meV_per_atom": 0, "magnetic_order": "none"}, "notes_on_the_results": {"notes": ["At Pd, a coarser mesh of k-points may change the gradient by up to a quarter, or by 0.04 × 10²¹ V/m² where it is small.", "Where the asymmetry is near 1, Vzz's sign and axis say little."]}, "run_times": {"this_property": ["Our DFT code, r²SCAN single point with electric field gradients, 2 runs (20 atoms): 28 s (200 k-points) and 39 s (360 k-points) on 16 vCPUs (AMD EPYC)."]}}